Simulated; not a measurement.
{"formula": "LiTiCl4", "space_group": "P2/m", "property": "magnetic ground state among collinear orders", "method": {"name": "r²SCAN+U+rVV10 (U = 1.4 eV on Ti)", "program": "dft", "known_error": "On oxides and halides with a U in our tests, it told rightly whether a magnet has a net moment or is an antiferromagnet in 158 of 184, missed measured ordered moments by 0.3 μB on average, and gave an order to 10 of 11 that really have none. Its competing phases and elements may have used any of our builds. Put on one zero, their energies agreed within 0.13 meV per atom in nine of ten, but about one magnetic run in fifty ended in another state."}, "notes": ["The moments are spins alone, and a site's is that within a sphere whose radius is about 0.4 of its atom's shortest bond.", "In our tests on five chlorides and bromides, the gap in r²SCAN with a U was up to 1.5 eV too narrow.", "A U can give moments to a compound with one d electron that really has none, as it does the metal SrVO₃, and VO₂, whose ions really pair."], "caution": "Some of these results are doubtful; see the notes after them.", "structure": {"cell": {"a": 6.187, "b": 3.607, "c": 5.79, "beta": 90.07}, "sites": [["Li", "1a", 0, 0, 0], ["Ti", "1e", 0.5, 0.5, 0], ["Cl", "2m", 0.3403, 0, 0.2402], ["Cl", "2n", 0.1846, 0.5, 0.7686]], "relaxed_in": "r²SCAN+U+rVV10 (U = 1.4 eV on Ti)", "starting_structure": "a calculated one from the Alexandria database"}, "values": {"magnetic_order": "antiferromagnetic", "kind_of_order_is_decided_in_this_method": true, "net_moment_μB_per_formula_unit": 0.0, "site_moments_μB": {"Ti": [0.81, -0.81]}, "list_of_orders": [{"order": "spins opposed in all of the Ti–Ti pairs at 3.65 Å, none at 5.77 Å and all at 6.17 Å", "energy_meV_per_magnetic_atom": -5.1}, {"order": "spins opposed in all of the Ti–Ti pairs at 3.65 Å, none at 5.77 Å and half at 6.17 Å", "energy_meV_per_magnetic_atom": -5.1}, {"order": "the ground state's order (spins opposed in all of the Ti–Ti pairs at 3.65 Å, none at 5.77 Å and none at 6.17 Å)", "energy_meV_per_magnetic_atom": -5.1}, {"order": "spins opposed in all of the Ti–Ti pairs at 3.65 Å, half at 5.77 Å and half at 6.17 Å", "energy_meV_per_magnetic_atom": -5.1}, {"order": "parallel spins", "energy_meV_per_magnetic_atom": 0}]}, "ground_state": {"method": "r²SCAN+U+rVV10", "program": "dft", "energy_above_hull_meV_per_atom": 0}, "notes_on_the_results": {"notes": ["By their coarse meshes of k-points, the list's energies can be several meV off.", "Spins are opposed in all of the Ti–Ti pairs at 3.61 Å. The spins form alternating (010) layers, 3.6 Å apart.", "This is the lowest state found from 17 collinear starts. The list's distances and energies, per Ti, are from rougher runs with fewer k-points, on the structure relaxed from parallel spins. With the two compared states relaxed and with the full k-points, this state lies 8.0 meV per Ti below parallel spins. The list leaves out further states, from −5.1 up.", "The electrons with a U may settle in several states, and this is the lowest that a search found in this cell."]}}